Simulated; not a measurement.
{"formula": "La4ZnGaO", "space_group": "Cmcm", "property": "relaxed structure and formation energy", "method": {"name": "r²SCAN", "program": "dft", "known_error": "On alloys and other crystals with few anions or none in our tests, it missed measured formation enthalpies by 0.05 eV per atom and volumes by 1.5% on average. Its competing phases and elements may have used any of our builds. Put on one zero, their energies agreed within 0.13 meV per atom in nine of ten, but about one magnetic run in fifty ended in another state."}, "notes": ["A learned potential took the relaxation's first steps, and DFT finished it. No distortion of lower symmetry was looked for, except any that an order of spins or orbitals brings, so the crystal may be unstable against one.", "The hull is built from a list of measured and predicted phases of these elements, in the same method. Most of those were relaxed by a learned potential and then loosely by DFT, which in a few left the potential's cell as it was.", "The states at the Fermi level are averaged over about 0.1 eV.", "A label such as La1 counts that element's sites, in the structure's order.", "Our list of phases has no other structure of this formula, so none was compared."], "values": {"formation_energy_eV_per_atom": -1.117, "energy_above_hull_meV_per_atom": 73, "cohesive_energy_eV_per_atom": 4.38, "band_gap_eV": 0.0, "states_at_fermi_level_per_eV_per_atom": 0.73, "unenhanced_sommerfeld_coefficient_mJ_per_K2_per_mol_of_atoms": 1.73, "density_g_per_cm3": 6.17, "volume_Å3_per_atom": 27.19, "magnetic_order": "none", "dimensions_of_bonding": 3, "is_polar": false, "nearest_neighbours_Å": {"La–O": 2.52, "La–Zn": 2.94, "La–Ga": 2.99}, "neighbours": {"La1": "1 O at 2.65 Å, 3 Zn (1 at 2.94 and 2 at 3.67 Å), 2 Ga at 3.67 Å and 4 La at 3.68 Å", "La2": "1 O at 2.68 Å, 3 Ga (1 at 2.99 and 2 at 3.67 Å), 4 La at 3.66 Å and 2 Zn at 3.66 Å", "La3": "2 O at 2.52 Å (180° apart), 2 Ga at 3.11 Å, 2 Zn at 3.12 Å and 8 La (4 at 3.57, 2 at 3.66 and 2 at 3.68 Å)", "Zn": "9 La (5 at 2.94 to 3.12 and 4 at 3.66 to 3.67 Å) and 1 Ga at 3.66 Å", "Ga": "9 La (1 at 2.99, 4 at 3.11 and 4 at 3.67 Å) and 1 Zn at 3.66 Å", "O": "6 La (4 at 2.52, 1 at 2.65 and 1 at 2.68 Å) [OLa₆ octahedron]"}, "lowest_mixture_of_other_formulas": [{"formula": "La5Ga3", "space_group": "P4/ncc", "share_of_atoms": 0.381, "formation_energy_eV_per_atom": -0.557, "structure_is_from": "the Materials Project"}, {"formula": "La2Zn", "space_group": "I4/mmm", "share_of_atoms": 0.286, "formation_energy_eV_per_atom": -0.242, "structure_is_by_analogy": true}, {"formula": "La2O3", "space_group": "P-3m1", "share_of_atoms": 0.238, "formation_energy_eV_per_atom": -3.683, "structure_is_from": "the Materials Project"}, {"formula": "LaZn", "space_group": "Pm-3m", "share_of_atoms": 0.095, "formation_energy_eV_per_atom": -0.329, "structure_is_from": "the Materials Project"}], "energy_above_that_mixture_meV_per_atom": 73}, "structure": {"cell": {"a": 7.142, "b": 14.93, "c": 7.141}, "sites": [["La", "4c", 0, 0.0704, 0.25], ["La", "4c", 0, 0.4275, 0.25], ["La", "8d", 0.25, 0.25, 0], ["Zn", "4c", 0, 0.8732, 0.25], ["Ga", "4c", 0, 0.6281, 0.25], ["O", "4c", 0, 0.248, 0.25]], "relaxed_in": "r²SCAN", "before_relaxation": {"source": "a calculated one from the Alexandria database", "space_group": "Cmcm", "cell": {"a": 7.141, "b": 15.034, "c": 7.14}, "sites": [["La", "4c", 0, 0.0724, 0.25], ["La", "4c", 0, 0.4269, 0.25], ["La", "8d", 0.25, 0.25, 0], ["Zn", "4c", 0, 0.8741, 0.25], ["Ga", "4c", 0, 0.6273, 0.25], ["O", "4c", 0, 0.2483, 0.25]]}}, "notes_on_the_results": {"notes": ["The formation energy is relative to double hcp La, hcp Zn, α-Ga and O₂ molecules.", "No lower state came from starting with parallel or opposed spins."]}, "run_times": {"relaxation_and_ground_state": ["The learned potential PET-MAD, first guess at the structure, which DFT may not use (14 atoms): 20 s on 4 vCPUs (AMD EPYC).", "r²SCAN single point, 2 runs (14 atoms): 22 s (90 k-points, light settings) and 80 s (36 k-points, spin-polarised) on 4 vCPUs (Intel Xeon).", "r²SCAN single point, 10 runs (14 atoms): from 11 s (256 k-points) to 41 s (90 k-points, spin-polarised, light settings) on 16 vCPUs, summing to 3.9 min.", "r²SCAN relaxation (14 atoms, 120 k-points, 9 steps): 27 s on 16 vCPUs (AMD EPYC).", "r²SCAN single point with band energies (14 atoms, 128 k-points, bands at 127 k-points): 39 s on 16 vCPUs (Intel Xeon).", "Together these used 88 vCPU-minutes."]}}